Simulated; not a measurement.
{"formula": "BiI3", "space_group": "P-31m", "property": "point defect", "of": {"defect": "interstitial H"}, "method": {"name": "r²SCAN+rVV10 supercell at one k-point, searched from several starting structures in PBEsol, corrected for its size, and set against HSE06's band edges", "program": "VASP 6.6.1, with our DFT code for the band edges and the permittivity, and pydefect 0.10.1 for the correction", "known_error": "Hydrogen's levels were 0.07 eV from measured ones on average in eight semiconductors; formation energies were 0.5 eV off for Schottky and Frenkel pairs, nearly all in halides, and a like calculation of neutral oxygen vacancies was 0.8 eV off."}, "notes": ["Charges from +1 to −1 were calculated, in a supercell of 48 atoms whose images lie 13.0 Å apart. There, at one mean-value k-point, away from Γ, VASP relaxed eleven defect structures with PBEsol, and then, with r²SCAN+rVV10, the best at each charge that the defect held. A relaxation stops, often at its first step in the second functional, once it is predicted to gain under 4 meV more in the first or 8 meV in the second, and that gain is counted. One that runs out of steps may have up to 50 meV left. The size correction (after Kumagai and Oba) uses a static permittivity of 6.0 to 17.3 by axis.", "H₂ is taken as no richer than at 1000 K and 1 bar, and all else is at 0 K. Steam and hydrogen's other gaseous compounds are counted only as solids at 0 K, so in a crystal that hydrogen reduces easily the true formation energy is higher.", "Only the nearest neighbours are listed, so longer bonds may be left out. In such a compound of Bi, HSE06's gap may be too wide as well as too narrow, and the levels' depths err with it. The edges' error also passes into the formation energies of charged states, and of those with a shallow or localised carrier.", "The remaining notes are on the crystal's structure and ground state.", "Without spin–orbit coupling, the gap in r²SCAN+rVV10 of a compound of Pb, Bi or Po can be far wider than the real one, as it is in PbTe and Bi₂Te₃.", "With spin–orbit coupling a gap in r²SCAN+rVV10 is usually too narrow, so it needn't be nearer the real one than the gap without."], "values": {"host_band_gap_eV": 2.88, "stable_charges": [1, -1], "transition_levels": [{"charges": "+1/-1", "above_valence_band_eV": 1.92, "below_conduction_band_eV": 0.96}], "formation_energy_with_fermi_level_at_valence_band_top_eV": {"+1": 0.08, "-1": 3.92}, "formation_energy_with_fermi_level_in_mid_gap_eV": 1.52, "growth_for_these_energies": {"favours_the_defect": "most", "chemical_potentials_from_elements_at_0_K_eV": {"H": -0.71}, "in_equilibrium_with": ["H₂ gas at 1000 K and 1 bar"]}}, "structure": {"cell": {"a": 7.532, "c": 7.001}, "sites": [["Bi", "2c", "1/3", "2/3", 0], ["I", "6k", 0.3336, 0, 0.2572]], "relaxed_in": "r²SCAN+rVV10", "starting_structure": "a calculated one from the Materials Project"}, "ground_state": {"method": "r²SCAN+rVV10", "program": "our DFT code", "energy_above_hull_meV_per_atom": 0, "magnetic_order": "none"}, "notes_on_the_results": {"notes": ["Aligned by the mean electrostatic potential, HSE06's valence-band top lies 0.23 eV below r²SCAN+rVV10's, and its conduction-band bottom 0.10 eV above r²SCAN+rVV10's, whose gap is 2.55 eV with the supercell's settings. These values leave out spin–orbit coupling, which narrows the ground state's gap by 1.29 eV. Unless it is said below, a deep level stays put while those edges move, so its depth changes by that edge's shift.", "The level (+1/−1) takes more than one electron at once (negative U), and there the charge 0 lies 0.27 eV higher with its electron self-trapped (and its self-interaction taken out).", "At a charge of +1, it has 2 I at 1.83 to 2.07 Å. At a charge of −1, it has 2 Bi at 2.00 to 2.09 Å.", "The following capture's numbers are only for information, and aren't settled, since one of its two states is never stable. At a charge of 0 the defect can capture a hole from the valence-band top, which frees 2.19 eV. The atoms then move, by 9.4 amu^½ Å in mass-weighted distance, and give 0.80 eV to phonons, so the emission peaks at 1.39 eV. Of that relaxation, 0.18 eV is the correction for the cell's size, mostly for the ions' polarisation beyond it. The motion and its forces are only those within the cell. By the forces that set off that motion, the phonons' mean energy is 22 meV, and so the Huang–Rhys factor is 36. That makes the band 0.32 eV wide at half its height in the cold, and 0.49 eV at 300 K. The two states' parabolas cross 0.61 eV up, which is the classical barrier to capture without light. Any error in HSE06's gap passes into these energies. This capture is at the level (+1/0), 2.19 eV above the valence-band top and 0.69 eV below the conduction-band bottom. That isn't among the levels above, since the state at a charge of 0 misses being stable by 0.27 eV where it comes nearest. In that state the electron traps itself. 59% of its orbital is on one Bi, with 24% in all on two I nearby. The Bi's 6 bonds to I, of 2.97 to 3.33 Å, change by between −0.04 and +0.43 Å. Another bond of 1.83 Å, between one H and one I, shortens by 0.17 Å.", "With the Fermi level at the valence-band top, the formation energy is 2.27 eV at a charge of 0. By these runs that charge is never stable."]}, "run_times": {"this_property": ["Our DFT code, r²SCAN single point, 2 runs (8 atoms): 8 s (36 k-points) and 12 s (150 k-points) on 4 vCPUs (AMD EPYC).", "Our DFT code, r²SCAN single point with band energies, 3 runs (8 atoms, 36 k-points): from 8 s (bands at 3 k-points) to 15 s (bands at 38 k-points) on 4 vCPUs (AMD EPYC), summing to 34 s.", "Our DFT code, HSE06 single point (8 atoms, 36 k-points): 43 s on 16 vCPUs (AMD EPYC).", "Our DFT code, r²SCAN single point with band energies (8 atoms, 4×4×4 k-mesh, bands at 4 k-points): 11 s on 4 vCPUs (AMD EPYC).", "Our DFT code, r²SCAN DFPT Γ-point phonons, permittivity and Born charges with their ground state (8 atoms, 4×4×4 k-mesh, further k-points of its own for the field's response): 37 s on 16 vCPUs (AMD EPYC).", "pydefect, finite-size charge corrections, 20 runs: 2 to 4 s each on 4 vCPUs, summing to 53 s.", "Its runs, timed or not, include those on the perfect crystal, and any on an element, but not those behind its hull of competing phases."]}}